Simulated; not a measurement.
{"material": "amorphous Ca₀.₇Ga₀.₃O₀.₉₉N₀.₁₁ on Ge", "family": "amorphous insulators on silicon, germanium and other cubic channels", "design": {"channel": "Ge", "host": "Ca", "guest": "Ga", "share": 0.3, "nitrogen": 0.1}, "what": "one cell of amorphous Ca₀.₇Ga₀.₃O₀.₉₉N₀.₁₁", "formula": "Ca38Ga16N6O53", "method": "Quenched from the melt with the learned potential PET-MAD, which also gave the vibrations, and relaxed with its cell in r²SCAN (our DFT code). The gap with vibrations is from one snapshot, so its difference from the gap at rest is noisy. A gap is at Γ. It passes over one filled level for every 20 anions, and up to as many empty ones that are spread over fewer than ten atoms. The optical permittivity is from r²SCAN in VASP.", "check_against_measurements": {"summary": "This method failed its check, against internal photoemission from one group on 12 channels and photoemission from seven groups on silicon. Between channels, a change in the insulator's conduction edge over the channel's valence edge was 0.68 eV off (root mean square), where 0.5 was allowed and predicting no change gives 0.70. A change of insulator was 0.69 eV off for electrons, against 0.64, and 0.87 for holes, against 0.92. Without silica, both were about twice as far off as predicting no change. Against internal photoemission, the conduction edges of insulators other than silica lay 0.5 eV too low on silicon, on average, and 0.5 eV too high on germanium. Barriers for holes were 0.7 eV too high on average, and Al₂O₃'s and HfO₂'s on silicon 0.9 to 2.3 eV too high. Nine of the alloy channels weren't compared, SiGe among them. The channel's gap, which the barrier for electrons subtracts, is unchecked, as are the density, the permittivity and the bonds.", "properties": {}}, "caveats": ["By our own rule, a cell is partly crystallised if its cations' strongest Bragg peak is over half a perfect crystal's. Glassy ones have 0.15 to 0.4 of it, and some lie between.", "The hybrid's gaps of these glasses can miss those of real films by about 2 eV either way. Silica's is 9.9 eV against a measured 8.9 (Afanas'ev and Stesmans, 2000)."], "quench_ps": 13.8, "partly_crystallised": false, "gap_ev": {"r2scan": 2.598, "hse06": 3.474, "dielectric_dependent_pbe0": 4.663, "dielectric_dependent_pbe0_with_vibrations": 4.51}, "cations": {"Ca": {"anions_around": 5.158, "median_bond_angstrom": 2.341}, "Ga": {"anions_around": 4.0, "median_bond_angstrom": 1.874}}, "largest_force_left_ev_angstrom": 0.06, "structure_from_learned_potential": {"lattice_angstrom": [[12.176, 0.0, 0.0], [0.0, 12.176, 0.0], [0.0, 0.0, 12.176]], "sites_fractional": [["O", 0.0548, 0.8374, 0.3768], ["O", 0.3053, 0.0204, 0.0197], ["O", 0.0997, 0.0756, 0.4867], ["Ca", 0.5782, 0.1826, 0.3222], ["O", 0.8873, 0.0102, 0.3931], ["Ca", 0.3519, 0.9088, 0.6939], ["Ca", 0.9592, 0.6191, 0.2552], ["Ga", 0.205, 0.3765, 0.6563], ["Ga", 0.0824, 0.693, 0.9729], ["Ga", 0.0418, 0.7634, 0.5152], ["Ga", 0.2883, 0.8854, 0.9526], ["O", 0.4748, 0.595, 0.832], ["N", 0.5442, 0.8815, 0.6824], ["O", 0.5146, 0.3924, 0.6612], ["O", 0.5329, 0.3285, 0.9296], ["Ca", 0.3904, 0.4208, 0.5376], ["Ca", 0.4156, 0.2784, 0.7733], ["Ca", 0.0762, 0.3295, 0.1961], ["O", 0.4015, 0.0695, 0.7926], ["Ca", 0.6329, 0.3345, 0.5403], ["O", 0.4452, 0.1902, 0.1726], ["Ca", 0.7276, 0.1636, 0.6805], ["Ca", 0.2163, 0.9457, 0.4468], ["Ca", 0.4288, 0.6461, 0.2177], ["O", 0.7035, 0.6031, 0.7355], ["O", 0.6763, 0.3159, 0.2622], ["O", 0.2367, 0.9814, 0.2644], ["Ga", 0.7793, 0.497, 0.6535], ["Ca", 0.855, 0.8309, 0.0882], ["Ga", 0.1629, 0.782, 0.7474], ["O", 0.8259, 0.7788, 0.2798], ["O", 0.7687, 0.8397, 0.7648], ["Ca", 0.8194, 0.6524, 0.4505], ["O", 0.2088, 0.9163, 0.8184], ["N", 0.4282, 0.8177, 0.9333], ["O", 0.1936, 0.7872, 0.0222], ["Ca", 0.405, 0.9946, 0.1943], ["O", 0.9863, 0.3453, 0.4776], ["Ca", 0.0924, 0.5442, 0.7792], ["N", 0.1992, 0.4496, 0.5181], ["O", 0.9252, 0.5231, 0.6832], ["Ca", 0.8773, 0.7014, 0.732], ["N", 0.2621, 0.6751, 0.7989], ["O", 0.9938, 0.7084, 0.0947], ["Ga", 0.4079, 0.1662, 0.5492], ["Ca", 0.3545, 0.3306, 0.2648], ["Ca", 0.8448, 0.322, 0.3441], ["Ca", 0.0608, 0.0836, 0.3056], ["Ca", 0.1525, 0.8318, 0.2022], ["N", 0.1723, 0.7994, 0.5915], ["O", 0.0348, 0.7319, 0.8289], ["O", 0.3682, 0.022, 0.5228], ["Ca", 0.6394, 0.8074, 0.3158], ["O", 0.0907, 0.1881, 0.0129], ["Ca", 0.1969, 0.5592, 0.1434], ["Ca", 0.5423, 0.9673, 0.5138], ["O", 0.4525, 0.2679, 0.438], ["O", 0.2405, 0.3778, 0.1136], ["Ga", 0.5258, 0.8489, 0.0485], ["Ga", 0.6784, 0.9853, 0.9679], ["O", 0.5585, 0.0042, 0.0621], ["O", 0.9096, 0.7983, 0.5751], ["Ga", 0.3643, 0.6754, 0.9212], ["Ga", 0.752, 0.0557, 0.435], ["Ca", 0.5713, 0.6404, 0.5417], ["Ca", 0.2479, 0.1721, 0.1125], ["Ga", 0.5436, 0.0243, 0.7517], ["O", 0.394, 0.604, 0.5767], ["O", 0.9798, 0.9471, 0.1847], ["O", 0.6304, 0.004, 0.3565], ["O", 0.4843, 0.4481, 0.1836], ["Ca", 0.6454, 0.4949, 0.2957], ["O", 0.0822, 0.4846, 0.2869], ["Ca", 0.9412, 0.1078, 0.0855], ["O", 0.742, 0.0011, 0.5793], ["Ca", 0.957, 0.0023, 0.5688], ["O", 0.105, 0.5405, 0.9645], ["O", 0.6763, 0.7866, 0.5035], ["Ca", 0.2141, 0.1027, 0.8677], ["O", 0.1927, 0.2289, 0.2919], ["O", 0.8237, 0.5215, 0.3093], ["O", 0.2966, 0.2497, 0.6166], ["Ga", 0.063, 0.4725, 0.4409], ["Ca", 0.155, 0.2445, 0.4684], ["O", 0.7543, 0.3506, 0.6897], ["O", 0.2573, 0.6774, 0.2822], ["Ca", 0.2442, 0.6423, 0.4641], ["O", 0.5415, 0.139, 0.6232], ["Ca", 0.6016, 0.7506, 0.8264], ["O", 0.8277, 0.9939, 0.9972], ["O", 0.3084, 0.2486, 0.926], ["O", 0.7349, 0.2019, 0.4617], ["O", 0.0968, 0.3474, 0.7553], ["O", 0.6701, 0.8246, 0.9966], ["Ca", 0.4633, 0.1334, 0.9647], ["Ca", 0.6016, 0.4532, 0.8064], ["Ca", 0.9427, 0.3115, 0.6601], ["Ca", 0.39, 0.4245, 0.0098], ["O", 0.7081, 0.509, 0.5167], ["Ca", 0.8504, 0.9957, 0.8153], ["O", 0.016, 0.6223, 0.4536], ["N", 0.6603, 0.0696, 0.8403], ["Ga", 0.3609, 0.5841, 0.7233], ["O", 0.4943, 0.8225, 0.1924], ["O", 0.9433, 0.2135, 0.2308], ["Ga", 0.9244, 0.8874, 0.3141], ["Ga", 0.6995, 0.8635, 0.6332], ["Ca", 0.586, 0.3146, 0.1086], ["O", 0.9089, 0.1255, 0.7011], ["O", 0.3527, 0.5985, 0.0474], ["Ca", 0.1524, 0.3488, 0.94], ["O", 0.3035, 0.4427, 0.7516], ["O", 0.5576, 0.6442, 0.3562]]}, "structure_after_r2scan": {"lattice_angstrom": [[12.646, -0.127, -0.272], [-0.127, 11.978, 0.072], [-0.272, 0.072, 11.99]], "sites_fractional": [["O", 0.0479, 0.8423, 0.3777], ["O", 0.2781, 0.0164, 0.025], ["O", 0.0991, 0.0748, 0.4959], ["Ca", 0.5832, 0.1814, 0.3304], ["O", 0.8833, 0.0124, 0.3936], ["Ca", 0.3818, 0.8823, 0.7565], ["Ca", 0.9441, 0.6111, 0.2426], ["Ga", 0.2126, 0.3854, 0.6541], ["Ga", 0.0691, 0.6897, 0.9713], ["Ga", 0.0388, 0.7561, 0.5119], ["Ga", 0.2712, 0.877, 0.9683], ["O", 0.4813, 0.6016, 0.8398], ["N", 0.5525, 0.8797, 0.6881], ["O", 0.5202, 0.392, 0.6605], ["O", 0.5176, 0.3187, 0.9264], ["Ca", 0.393, 0.423, 0.5377], ["Ca", 0.4126, 0.2674, 0.7693], ["Ca", 0.0822, 0.3347, 0.1938], ["O", 0.4217, 0.0654, 0.7925], ["Ca", 0.6355, 0.341, 0.5433], ["O", 0.4267, 0.1714, 0.1813], ["Ca", 0.7416, 0.1639, 0.6707], ["Ca", 0.2129, 0.9512, 0.4581], ["Ca", 0.426, 0.6694, 0.221], ["O", 0.7159, 0.5922, 0.7679], ["O", 0.6806, 0.3012, 0.2451], ["O", 0.2146, 0.9896, 0.2673], ["Ga", 0.7814, 0.4958, 0.6738], ["Ca", 0.8439, 0.8345, 0.0856], ["Ga", 0.1701, 0.7821, 0.7424], ["O", 0.8228, 0.7768, 0.2776], ["O", 0.7727, 0.8319, 0.7706], ["Ca", 0.8172, 0.6429, 0.4472], ["O", 0.2086, 0.9137, 0.8226], ["N", 0.4156, 0.833, 0.9491], ["O", 0.182, 0.7741, 0.0352], ["Ca", 0.3887, 0.9972, 0.2513], ["O", 0.9915, 0.3468, 0.4715], ["Ca", 0.0906, 0.5463, 0.7727], ["N", 0.2, 0.459, 0.5156], ["O", 0.9257, 0.5219, 0.6911], ["Ca", 0.8837, 0.7027, 0.735], ["N", 0.2797, 0.6846, 0.795], ["O", 0.9712, 0.7075, 0.077], ["Ga", 0.4166, 0.1727, 0.5246], ["Ca", 0.3605, 0.325, 0.259], ["Ca", 0.8434, 0.3187, 0.3365], ["Ca", 0.0499, 0.0861, 0.3132], ["Ca", 0.1377, 0.8351, 0.2086], ["N", 0.1697, 0.7898, 0.5855], ["O", 0.0458, 0.7297, 0.8196], ["O", 0.3845, 0.0392, 0.4505], ["Ca", 0.6465, 0.8114, 0.3138], ["O", 0.0855, 0.1862, 0.0141], ["Ca", 0.2038, 0.5667, 0.1391], ["Ca", 0.5342, 0.9565, 0.5091], ["O", 0.4684, 0.2878, 0.4297], ["O", 0.243, 0.3804, 0.1114], ["Ga", 0.5222, 0.8782, 0.0567], ["Ga", 0.6792, 0.9999, 0.9612], ["O", 0.5688, 0.0326, 0.0522], ["O", 0.9163, 0.7948, 0.575], ["Ga", 0.3753, 0.6796, 0.9261], ["Ga", 0.7538, 0.0521, 0.4411], ["Ca", 0.5739, 0.6353, 0.5303], ["Ca", 0.2298, 0.1508, 0.1342], ["Ga", 0.5545, 0.0342, 0.7433], ["O", 0.4021, 0.611, 0.5748], ["O", 0.9707, 0.9501, 0.1845], ["O", 0.6338, 0.0008, 0.3631], ["O", 0.4896, 0.4207, 0.169], ["Ca", 0.6399, 0.4845, 0.2645], ["O", 0.0805, 0.4961, 0.2767], ["Ca", 0.9356, 0.115, 0.083], ["O", 0.7585, 0.9951, 0.587], ["Ca", 0.9592, 0.9976, 0.5728], ["O", 0.1036, 0.539, 0.9628], ["O", 0.674, 0.7857, 0.5056], ["Ca", 0.1786, 0.0989, 0.8738], ["O", 0.1904, 0.2324, 0.2986], ["O", 0.8137, 0.5134, 0.3033], ["O", 0.3096, 0.2507, 0.5958], ["Ga", 0.0658, 0.4765, 0.4338], ["Ca", 0.1551, 0.2473, 0.4729], ["O", 0.7603, 0.3457, 0.6952], ["O", 0.2639, 0.6915, 0.2862], ["Ca", 0.2497, 0.6492, 0.4697], ["O", 0.5431, 0.131, 0.6046], ["Ca", 0.6229, 0.742, 0.8379], ["O", 0.8238, 0.9984, 0.9962], ["O", 0.2926, 0.238, 0.9082], ["O", 0.7368, 0.2028, 0.4651], ["O", 0.1065, 0.3529, 0.7466], ["O", 0.6566, 0.8369, 0.006], ["Ca", 0.4227, 0.1187, 0.9734], ["Ca", 0.5981, 0.4468, 0.8153], ["Ca", 0.9476, 0.3169, 0.6556], ["Ca", 0.3918, 0.4237, 0.0083], ["O", 0.7124, 0.5169, 0.5336], ["Ca", 0.8488, 0.9967, 0.8128], ["O", 0.0029, 0.6177, 0.4459], ["N", 0.6784, 0.0716, 0.8238], ["Ga", 0.3709, 0.5896, 0.7231], ["O", 0.4929, 0.8467, 0.2029], ["O", 0.9488, 0.2208, 0.2286], ["Ga", 0.9188, 0.8882, 0.3151], ["Ga", 0.6972, 0.8627, 0.6387], ["Ca", 0.5757, 0.272, 0.0983], ["O", 0.921, 0.1281, 0.7033], ["O", 0.3602, 0.6011, 0.0539], ["Ca", 0.1563, 0.3464, 0.9408], ["O", 0.3196, 0.4427, 0.7451], ["O", 0.5662, 0.6378, 0.3418]]}, "run_times": ["r²SCAN and HSE06 on the channel's crystal in our DFT code (8 atoms): 44 s on 16 vCPUs (Intel Xeon).", "melt, quench and vibrations of the glass with PET-MAD, 6 runs (113 atoms): 1,853 to 2,839 s each on 4 vCPUs (AMD EPYC).", "r²SCAN relaxation of the glass in our DFT code, 6 runs (113 atoms): 197 to 545 s each on 16 vCPUs (AMD EPYC).", "levels of the glass in our DFT code, once with HSE06 and twice with dielectric-dependent PBE0, 6 runs (113 atoms): 411 to 790 s each on 16 vCPUs (AMD EPYC, Intel Xeon).", "melt and quench of the insulator on the channel with PET-MAD, 10 runs (250 atoms): 606 to 1,412 s each on 16 vCPUs (AMD EPYC, Intel Xeon).", "r²SCAN relaxation of the stack in our DFT code, 10 runs (250 atoms): 272 to 870 s each on 16 vCPUs (AMD EPYC)."]}